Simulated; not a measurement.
{"series": "Decomposition of Mo(L)5 in the gas", "what_changes": "the ligand L", "about": "These values are gathered from the members' own records, and the series may have further members that aren't given here. A pair of members is compared in the methods that have both. The methods disagree on it if two put it in opposite orders, each by more than any stated margin, and it's otherwise too close to tell if one is within that margin. Signs are counted likewise. A percentage is null where the mean size is within the margin. Agreement between methods doesn't show that they're right.", "quantities": [{"quantity": "log10 of the forward rate per second of the first step of decomposition, or of a ceiling on it, at 300 °C", "methods_and_checks": ["Single points in Gaussian bases in the DFT code, on PBE0-D3(BJ) structures, for the single steps that a search with the learned potential OrbMol-v2 found likeliest. Saddles have transition-state theory's rates, and bonds that break without one a ceiling, from rejoining at every collision. The rates are for 10 Pa of the vapour in 100 Pa of N2, and are forward ones alone, so less is lost where the products rejoin. Surfaces, chains and routes of several steps aren't counted, and can be far faster. Against 5 measured rates of silanes' and aluminium alkyls' eliminations at high pressure, the rates were off by a mean factor of 18.1 in ωB97M-V, 19.8 in PBE0-D3(BJ) and 86.0 in r²SCAN-D4. As free-energy barriers, in ωB97M-V, 8 differences between them of over 0.2 eV (0.68 on average) were 29% off, and 100% had the right sign. So ωB97M-V missed our pass mark (tenfold, with differences under 50% off and 85% right in sign). No transition metal's rate was checked, nor the slowing at low pressure."], "members": [{"member": "MoCl5", "note": "In ωB97M-V at 300 °C the fastest is MoCl5 → MoCl4 + Cl, which has only a ceiling. Each channel is weighted by the share of the formula units that are in its reactant. Its own record has doubts.", "ωB97M-V": 0.4, "PBE0-D3(BJ)": -0.8, "r²SCAN-D4": -2.4, "ωB97M(2)": -1.0, "CCSD(T)": -0.3}, {"member": "MoF5", "note": "In ωB97M-V at 300 °C the fastest is MoF5 → MoF4 + F, which has only a ceiling. Each channel is weighted by the share of the formula units that are in its reactant. Its own record has doubts.", "ωB97M-V": -18.1, "PBE0-D3(BJ)": -17.8, "r²SCAN-D4": -21.5, "ωB97M(2)": -18.9, "CCSD(T)": -17.9}], "agreement": {"margin": 0.5, "all methods": {"on_each_member's_sign": {"agree": 1, "disagree": 0, "too_close_to_tell": 1}, "on_each_pair's_order": {"agree": 1, "disagree": 0}}, "PBE0-D3(BJ) against ωB97M-V": {"on_each_member's_sign": {"agree": 1, "disagree": 0, "too_close_to_tell": 1}, "on_each_pair's_order": {"agree": 1, "disagree": 0}, "mean_difference": -0.45, "mean_absolute_difference_as_percent_of_the_mean_size": 8.1, "mean_absolute_difference_in_changes_between_members_as_percent_of_their_mean_size": 8.1}, "r²SCAN-D4 against ωB97M-V": {"on_each_member's_sign": {"agree": 1, "disagree": 0, "too_close_to_tell": 1}, "on_each_pair's_order": {"agree": 1, "disagree": 0}, "mean_difference": -3.1, "mean_absolute_difference_as_percent_of_the_mean_size": 33.5, "mean_absolute_difference_in_changes_between_members_as_percent_of_their_mean_size": 3.2}, "ωB97M(2) against ωB97M-V": {"on_each_member's_sign": {"agree": 1, "disagree": 0, "too_close_to_tell": 1}, "on_each_pair's_order": {"agree": 1, "disagree": 0}, "mean_difference": -1.1, "mean_absolute_difference_as_percent_of_the_mean_size": 11.9, "mean_absolute_difference_in_changes_between_members_as_percent_of_their_mean_size": 3.2}, "CCSD(T) against ωB97M-V": {"on_each_member's_sign": {"agree": 1, "disagree": 0, "too_close_to_tell": 1}, "on_each_pair's_order": {"agree": 1, "disagree": 0}, "mean_difference": -0.25, "mean_absolute_difference_as_percent_of_the_mean_size": 4.9, "mean_absolute_difference_in_changes_between_members_as_percent_of_their_mean_size": 4.9}}}]}